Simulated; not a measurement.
{"fragment": "CH3", "formula": "CH3", "face": "Ru(10-15)", "about": "Part of a network of reactions for the thermal atomic layer deposition of Ru on itself. The slab was cut from the crystal at rev-vdW-DF2's lattice (a = 2.711, c = 4.276 Å), and is 7.2 Å thick, with its lowest 50% of atoms held. It has narrow (0001) terraces, between steps of both close-packed sorts. In rev-vdW-DF2's tests of this slab with Cl, CO and an adatom, a finer k-mesh than the energies' moved an energy of adsorption by up to 0.01 eV (0.6%), a wider cell (where the site was the same) by 0.01 eV (0.6%), and more held layers by 0.13 eV (7.0%), where the percentages are of those energies' mean size.", "method": "Plane-wave PAW DFT. rev-vdW-DF2 made the structures and vibrations, from starts that learned potentials proposed, and r²SCAN+rVV10, optB88-vdW and RPBE are single points on those structures. optB88-vdW is close kin to rev-vdW-DF2, so their agreement shows little, and RPBE has no dispersion, so it binds large fragments too weakly. A star marks what is adsorbed. Each fragment is alone in its cell on a clean face, where a film that grows is crowded and rough. Energies are electronic, with no zero-point energy unless they say so. The slab is Ru80, with its lowest 40 atoms held, in a cell of 1.35 nm² by 22.5 Å, with a dipole correction. Its k-mesh is 2×2 shifted for structures and 3×3 for energies, which are extrapolated from a Gaussian smearing of 0.2 eV. Each energy had a search for lower electronic states. rev-vdW-DF2's also tested for a magnet, and the other methods have spin only where it found one. Free molecules and solids were relaxed in rev-vdW-DF2 too, in cells and meshes of their own, and each method has one cutoff for them and the slab. Atoms count as bonded within 1.22 times the sum of their covalent radii plus 0.1 Å, and hollows of different stacking aren't told apart. Wavenumbers are with the slab held still, so by the reduced mass the stretch of a bond to one of its atoms is too low, by up to about half where that atom is much the lighter.", "search": "The learned potential PET-MAD relaxed 32 starts, which were made by docking it at random sites. It then tried 16 changes to the lowest. Another learned potential relaxed 96 more starts. DFT relaxed 5 of the proposed structures.", "known_errors": ["Against 9 binding energies of H, O and small molecules on Ru, Rh and Ir, derived from measurements, the mean absolute error was 0.33 eV (29% of the mean size) in rev-vdW-DF2, 0.49 (43%) in r²SCAN+rVV10, 0.33 (29%) in optB88-vdW and 0.29 (25%) in RPBE. In rev-vdW-DF2, all of them were too strong. RPBE's error is mostly that of NH₃ and two alkanes, which it binds too weakly or not at all. In rev-vdW-DF2, 7 differences between them of over 0.2 eV (0.61 on average) were 25% off, and 100% had the right sign. So rev-vdW-DF2 missed our pass mark (0.2 eV and 25%, with differences under 50% off and 85% right in sign). Trends between faces are barely tested. No measured case had a halogen, a precursor or a large ligand, or was on Mo or a compound.", "A random 75 early fragments were searched again, about three times as hard and from another seed. In rev-vdW-DF2 that found a state over 0.1 eV lower (3% of a mean formation energy) in 6 of them, by at most 0.8 eV. The larger ones among them had had about 50 to 65 starts on PET-MAD, where later ones have 112."], "adsorption_energy_eV": {"reaction": "CH3(g) → CH3*", "unpaired_electrons_in_the_gas": 1, "rev-vdW-DF2": -2.63, "r²SCAN+rVV10": -2.6, "optB88-vdW": -2.55, "RPBE": -2.11, "range": "0.52 eV, 21% of their mean size (0.08 eV without RPBE)", "signs": "agree"}, "formation_energy_eV": {"reaction": "CH4(g) → CH3* + 0.5 H2(g)", "rev-vdW-DF2": -0.17, "r²SCAN+rVV10": -0.26, "optB88-vdW": -0.14, "RPBE": 0.26, "range": "0.52 eV, 251% of their mean size (0.12 eV without RPBE)", "signs": "differ, but only by RPBE's"}, "desorption": {"about": "Whole, by detailed balance with an ideal gas, assuming that every collision sticks with no barrier, on 15 sites a nm². It may react sooner. The adsorbate's atoms vibrate harmonically on a rigid slab, with imaginary modes and those under 50 cm⁻¹ raised to that, which understates the entropy of what is loosely bound.", "°C": [200, 300, 400], "rev-vdW-DF2_zero_point_change_on_adsorbing_eV": 0.11, "free_energy_of_adsorption_at_10_Pa_eV": {"rev-vdW-DF2": [-1.43, -1.2, -0.96], "r²SCAN+rVV10": [-1.41, -1.17, -0.94], "optB88-vdW": [-1.36, -1.12, -0.89], "RPBE": [-0.92, -0.68, -0.45]}, "log10_rate_constant_per_s": {"rev-vdW-DF2": [-10.9, -6.2, -3.0], "r²SCAN+rVV10": [-10.7, -6.0, -2.8], "optB88-vdW": [-10.1, -5.6, -2.4], "RPBE": [-5.5, -1.7, 0.9], "range": [5.4, 4.5, 3.9], "range_without_RPBE": [0.8, 0.6, 0.6]}}, "in_rev-vdW-DF2": {"bonded": "C to 2 Ru; H to 1 Ru", "bonds_to_the_slab_Å": {"C1–Ru(s)": [2.14, 2.35], "H4–Ru(s)": [2.01]}, "own_bonds_Å": {"C1–H2": 1.1, "C1–H3": 1.1, "C1–H4": 1.15}, "bader_charge_e": -0.28, "bader_charges_e": {"C1": -0.34, "H2": 0.04, "H3": 0.04, "H4": -0.02}, "work_function_eV": {"clean": 4.87, "with_it": 4.74}, "d_band_centre_of_the_bonded_atoms_when_clean_eV": -1.32, "largest_move_of_a_slab_atom_Å": 0.1, "wavenumbers_cm-1": "88 194 226 435 559 606 1210 1264 1384 2492 2936 3009", "poses_and_their_eV_above_it_on_the_structures_mesh": [["C to 2 Ru; H to 1 Ru", 0.0], ["C to 3 Ru", 0.08], ["C to 2 Ru; H to 1 Ru", 0.14], ["C to 3 Ru", 0.21]], "structure_Å": "C1 0.00 0.00 1.69; H2 0.73 0.48 2.36; H3 -1.03 0.15 2.04; H4 0.20 -1.12 1.85; Ru(s) 0.19 1.16 -0.10; Ru(s) 0.44 -1.43 -0.12"}, "run_times": ["a search for a fragment's poses with the learned potential PET-MAD (84 atoms): 162 s on 16 vCPUs (Intel Xeon).", "relaxations with a learned potential, and not DFT (84 atoms): 10 s on one shared H100.", "rev-vdW-DF2 relaxation of a slab, 6 runs (80 to 84 atoms): 45 to 294 s each on 16 vCPUs (AMD EPYC, Intel Xeon).", "rev-vdW-DF2 single point on a slab, with a search for lower electronic states, 4 runs (80 to 84 atoms): 29 to 693 s each on 16 vCPUs (AMD EPYC).", "r²SCAN+rVV10 single point on a slab, with a search for lower electronic states, 2 runs (80 to 84 atoms): 156 to 822 s each on 16 vCPUs (AMD EPYC, Intel Xeon).", "optB88-vdW single point on a slab, with a search for lower electronic states, 2 runs (80 to 84 atoms): 54 to 102 s each on 16 vCPUs (AMD EPYC).", "RPBE single point on a slab, with a search for lower electronic states, 2 runs (80 to 84 atoms): 37 to 69 s each on 16 vCPUs (AMD EPYC).", "rev-vdW-DF2 force constants of an adsorbate by finite differences in the DFT code (84 atoms): 1,119 s on 16 vCPUs (AMD EPYC)."]}